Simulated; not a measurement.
{"fragment": "C2H6", "formula": "C2H6", "face": "CoAl(110)", "about": "Part of a network of reactions for the thermal atomic layer deposition of CoAl on itself. The slab was cut from the crystal at rev-vdW-DF2's lattice (a = 2.839 Å), and is 6.2 Å thick, with its lowest 50% of atoms held and Al and Co outermost. It's the face that NiAl and RhAl have lowest in rev-vdW-DF2, and its surface energy is 5% above that of CoAl's own lowest, (210), at the middle of the film's range of chemical potentials. In rev-vdW-DF2's tests of this slab with Cl, CO and an adatom, a finer k-mesh than the energies' moved an energy of adsorption by up to 0.02 eV (0.8%), a wider cell (where the site was the same) by 0.006 eV (0.3%), and more held layers by 0.04 eV (1.9%), where the percentages are of those energies' mean size. The clean slab has no moment in rev-vdW-DF2, but r²SCAN+rVV10 has a magnetic state that is 41 meV an atom lower, which isn't used.", "method": "Plane-wave PAW DFT. rev-vdW-DF2 made the structures and vibrations, from starts that learned potentials proposed, and r²SCAN+rVV10, optB88-vdW and RPBE are single points on those structures. optB88-vdW is close kin to rev-vdW-DF2, so their agreement shows little, and RPBE has no dispersion, so it binds large fragments too weakly. A star marks what is adsorbed. Each fragment is alone in its cell on a clean face, where a film that grows is crowded and rough. Energies are electronic, with no zero-point energy unless they say so. The slab is Al32Co32, with its lowest 32 atoms held, in a cell of 0.91 nm² by 25 Å, with a dipole correction. Its k-mesh is 2×2 shifted for structures and 3×3 shifted for energies, which are extrapolated from a Gaussian smearing of 0.2 eV. Each energy had a search for lower electronic states. rev-vdW-DF2's also tested for a magnet, and the other methods have spin only where it found one. Free molecules and solids were relaxed in rev-vdW-DF2 too, in cells and meshes of their own, and each method has one cutoff for them and the slab. Atoms count as bonded within 1.22 times the sum of their covalent radii plus 0.1 Å, and hollows of different stacking aren't told apart. Wavenumbers are with the slab held still, so by the reduced mass the stretch of a bond to one of its atoms is too low, by up to about half where that atom is much the lighter.", "search": "The learned potential PET-MAD relaxed 40 starts, which were made by docking it at random sites. It then tried 16 changes to the lowest. Another learned potential relaxed 96 more starts. DFT relaxed 5 of the proposed structures.", "known_errors": ["Against 9 binding energies of H, O and small molecules on Ru, Rh and Ir, derived from measurements, the mean absolute error was 0.33 eV (29% of the mean size) in rev-vdW-DF2, 0.49 (43%) in r²SCAN+rVV10, 0.33 (29%) in optB88-vdW and 0.29 (25%) in RPBE. In rev-vdW-DF2, all of them were too strong. RPBE's error is mostly that of NH₃ and two alkanes, which it binds too weakly or not at all. In rev-vdW-DF2, 7 differences between them of over 0.2 eV (0.61 on average) were 25% off, and 100% had the right sign. So rev-vdW-DF2 missed our pass mark (0.2 eV and 25%, with differences under 50% off and 85% right in sign). Trends between faces are barely tested. No measured case had a halogen, a precursor or a large ligand, or was on Mo or a compound.", "A random 75 early fragments were searched again, about three times as hard and from another seed. In rev-vdW-DF2 that found a state over 0.1 eV lower (3% of a mean formation energy) in 6 of them, by at most 0.8 eV. The larger ones among them had had about 50 to 65 starts on PET-MAD, where later ones have 112."], "adsorption_energy_eV": {"reaction": "C2H6(g) → C2H6*", "rev-vdW-DF2": -0.22, "r²SCAN+rVV10": -0.25, "optB88-vdW": -0.27, "RPBE": 0.13, "range": "0.40 eV, 184% of their mean size (0.05 eV without RPBE)", "signs": "differ, but only by RPBE's"}, "formation_energy_eV": {"reaction": "2 CH4(g) → C2H6* + H2(g)", "rev-vdW-DF2": 0.49, "r²SCAN+rVV10": 0.55, "optB88-vdW": 0.44, "RPBE": 0.95, "range": "0.51 eV, 84% of their mean size (0.11 eV without RPBE)", "signs": "agree"}, "desorption": {"about": "Whole, by detailed balance with an ideal gas, assuming that every collision sticks with no barrier, on 15 sites a nm². It may react sooner. The adsorbate's atoms vibrate harmonically on a rigid slab, with imaginary modes and those under 50 cm⁻¹ raised to that, which understates the entropy of what is loosely bound.", "°C": [200, 300, 400], "rev-vdW-DF2_zero_point_change_on_adsorbing_eV": 0.0, "free_energy_of_adsorption_at_10_Pa_eV": {"rev-vdW-DF2": [0.72, 0.91, 1.09], "r²SCAN+rVV10": [0.69, 0.88, 1.06], "optB88-vdW": [0.67, 0.86, 1.04]}, "log10_rate_constant_per_s": {"rev-vdW-DF2": [11.9, 12.1, 12.2], "r²SCAN+rVV10": [11.6, 11.9, 12.0], "optB88-vdW": [11.3, 11.7, 11.9], "range": [0.6, 0.4, 0.3]}, "unbound_at_this_structure_or_too_weakly_bound_for_a_rate_in": ["RPBE"]}, "in_rev-vdW-DF2": {"bonded": "no bond to the slab", "bonds_to_the_slab_Å": "none, and the nearest contact is 2.67 Å", "own_bonds_Å": {"C1–H2": 1.1, "C1–H3": 1.1, "C1–H4": 1.1, "C1–C5": 1.52, "C5–H6": 1.11, "C5–H7": 1.1, "C5–H8": 1.1}, "bader_charge_e": -0.04, "bader_charges_e": {"C1": 0.03, "H2": -0.02, "H3": -0.02, "H4": -0.01, "C5": 0.03, "H6": -0.03, "H7": -0.01, "H8": -0.01}, "work_function_eV": {"clean": 5.0, "with_it": 4.84}, "largest_move_of_a_slab_atom_Å": 0.01, "wavenumbers_cm-1": "29i 26 49 60 88 105 312 791 798 986 1166 1176 1354 1364 1430 1435 1441 1445 2869 2900 2961 2964 2999 3004", "structure_Å": "C1 0.00 0.00 3.51; H2 0.67 0.32 2.69; H3 -0.92 0.59 3.43; H4 0.49 0.28 4.46; C5 -0.29 -1.50 3.44; H6 -0.75 -1.77 2.48; H7 0.63 -2.09 3.54; H8 -0.98 -1.82 4.24"}, "run_times": ["a search for a fragment's poses with the learned potential PET-MAD (72 atoms): 136 s on 16 vCPUs (AMD EPYC).", "relaxations with a learned potential, and not DFT (72 atoms): 16 s on one shared H100.", "rev-vdW-DF2 relaxation of a slab, 6 runs (64 to 72 atoms): 17 to 371 s each on 16 vCPUs (AMD EPYC, Intel Xeon).", "rev-vdW-DF2 single point on a slab, with a search for lower electronic states, 3 runs (64 to 72 atoms): 11 to 342 s each on 16 vCPUs (AMD EPYC).", "r²SCAN+rVV10 single point on a slab, with a search for lower electronic states, 2 runs (64 to 72 atoms): 66 to 160 s each on 16 vCPUs (AMD EPYC).", "optB88-vdW single point on a slab, with a search for lower electronic states, 2 runs (64 to 72 atoms): 23 to 40 s each on 16 vCPUs (AMD EPYC).", "RPBE single point on a slab, with a search for lower electronic states, 2 runs (64 to 72 atoms): 18 to 35 s each on 16 vCPUs (AMD EPYC).", "rev-vdW-DF2 force constants of an adsorbate by finite differences in the DFT code, 2 runs (72 atoms): 351 to 396 s each on 16 vCPUs (AMD EPYC)."]}